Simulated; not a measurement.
{"series": "A film of a wurtzite-type crystal (0001), 8 cation planes thick, at the polar bulk's lattice, between Ta-ended TaN(111) electrodes", "what_changes": "the film", "about": "These values are gathered from the members' own records, and the series may have further members that aren't given here. A pair of members is compared in the methods that have both. The methods disagree on it if two put it in opposite orders, each by more than any stated margin, and it's otherwise too close to tell if one is within that margin. Signs are counted likewise. A percentage is null where the mean size is within the margin. Agreement between methods doesn't show that they're right.", "quantities": [{"quantity": "the electron barrier at the top electrode, with the polarisation pointing towards it, with HSE06's band edges, in eV", "methods_and_checks": ["Each is a shorted, periodic stack at 0 K, relaxed in r²SCAN+rVV10 in VASP from one domain, with interfaces that the learned potential PET-MAD proposed. The other methods are single points on that structure. The electrodes are strained onto the film, by amounts and in cells that can differ between members. An alloy is one ordered arrangement. A stack with an electrode of pure Fe, Co or Ni has collinear spin, and any other has no spin, even if it's magnetic. A barrier is the distance from the Fermi level to the film's band edge, extrapolated to its outermost cations along the straight line of the electrostatic potential at its middle's atoms, whose slope is the field. In a polar (001) fluorite that line is fitted with a tail from each face, which falls to 31% a plane, so its field is the one that the middle would have without the faces' distortions. The values with HSE06's edges are r²SCAN+rVV10's, moved by HSE06's shift of the edge in the film's bulk, so for one bulk their changes are r²SCAN+rVV10's own. These ideal interfaces miss our marks against measured ones, which are rough, oxidised and full of defects. Our 52 barriers with HSE06's edges are a mean of 0.6 eV (28%) off, counting three that we couldn't calculate as wholly wrong, and their changes between electrodes 0.47 eV (94%), with 71% of signs right. In GaN the Fermi level always came out too near the valence band, by up to 1.2 eV. In our own tests, HSE06 in the whole stack differed from its edges alone by a mean of 0.15 eV, and by up to 0.7 (25%). An electrode twice as thick moved two stacks' barriers by up to 0.07 eV (3%), and Quantum ESPRESSO matched VASP's PBEsol barriers to a mean of 0.01 eV (under 1%). Faces of nearly the same energy can have very different barriers, and the search can miss a lower one. Between HfO₂, Hf₀.₅Zr₀.₅O₂ and ZrO₂ on one electrode, beyond the usual shift between those films, 30% of the barriers differed by over 0.25 eV (14% of their mean), and the worst by 2.5 eV, which can reverse the change on switching. So such a difference may come from the face that was found, and not from the film or electrode."]}, {"quantity": "the electron barrier at the top electrode, with the polarisation pointing towards it, in eV", "methods_and_checks": ["Each is a shorted, periodic stack at 0 K, relaxed in r²SCAN+rVV10 in VASP from one domain, with interfaces that the learned potential PET-MAD proposed. The other methods are single points on that structure. The electrodes are strained onto the film, by amounts and in cells that can differ between members. An alloy is one ordered arrangement. A stack with an electrode of pure Fe, Co or Ni has collinear spin, and any other has no spin, even if it's magnetic. A barrier is the distance from the Fermi level to the film's band edge, extrapolated to its outermost cations along the straight line of the electrostatic potential at its middle's atoms, whose slope is the field. In a polar (001) fluorite that line is fitted with a tail from each face, which falls to 31% a plane, so its field is the one that the middle would have without the faces' distortions. These ideal interfaces miss our marks against measured ones, which are rough, oxidised and full of defects. Our 52 barriers with HSE06's edges are a mean of 0.6 eV (28%) off, counting three that we couldn't calculate as wholly wrong, and their changes between electrodes 0.47 eV (94%), with 71% of signs right. In GaN the Fermi level always came out too near the valence band, by up to 1.2 eV. In our own tests, HSE06 in the whole stack differed from its edges alone by a mean of 0.15 eV, and by up to 0.7 (25%). An electrode twice as thick moved two stacks' barriers by up to 0.07 eV (3%), and Quantum ESPRESSO matched VASP's PBEsol barriers to a mean of 0.01 eV (under 1%). Faces of nearly the same energy can have very different barriers, and the search can miss a lower one. Between HfO₂, Hf₀.₅Zr₀.₅O₂ and ZrO₂ on one electrode, beyond the usual shift between those films, 30% of the barriers differed by over 0.25 eV (14% of their mean), and the worst by 2.5 eV, which can reverse the change on switching. So such a difference may come from the face that was found, and not from the film or electrode."]}, {"quantity": "the electron barrier at the top electrode, with the polarisation pointing away from it, with HSE06's band edges, in eV", "methods_and_checks": ["Each is a shorted, periodic stack at 0 K, relaxed in r²SCAN+rVV10 in VASP from one domain, with interfaces that the learned potential PET-MAD proposed. The other methods are single points on that structure. The electrodes are strained onto the film, by amounts and in cells that can differ between members. An alloy is one ordered arrangement. A stack with an electrode of pure Fe, Co or Ni has collinear spin, and any other has no spin, even if it's magnetic. A barrier is the distance from the Fermi level to the film's band edge, extrapolated to its outermost cations along the straight line of the electrostatic potential at its middle's atoms, whose slope is the field. In a polar (001) fluorite that line is fitted with a tail from each face, which falls to 31% a plane, so its field is the one that the middle would have without the faces' distortions. The values with HSE06's edges are r²SCAN+rVV10's, moved by HSE06's shift of the edge in the film's bulk, so for one bulk their changes are r²SCAN+rVV10's own. These ideal interfaces miss our marks against measured ones, which are rough, oxidised and full of defects. Our 52 barriers with HSE06's edges are a mean of 0.6 eV (28%) off, counting three that we couldn't calculate as wholly wrong, and their changes between electrodes 0.47 eV (94%), with 71% of signs right. In GaN the Fermi level always came out too near the valence band, by up to 1.2 eV. In our own tests, HSE06 in the whole stack differed from its edges alone by a mean of 0.15 eV, and by up to 0.7 (25%). An electrode twice as thick moved two stacks' barriers by up to 0.07 eV (3%), and Quantum ESPRESSO matched VASP's PBEsol barriers to a mean of 0.01 eV (under 1%). Faces of nearly the same energy can have very different barriers, and the search can miss a lower one. Between HfO₂, Hf₀.₅Zr₀.₅O₂ and ZrO₂ on one electrode, beyond the usual shift between those films, 30% of the barriers differed by over 0.25 eV (14% of their mean), and the worst by 2.5 eV, which can reverse the change on switching. So such a difference may come from the face that was found, and not from the film or electrode."], "members": [{"member": "Al₀.₆₇Sc₀.₃₃N", "note": "Its cell has 28 Å², with an electrode strained by up to 5%. It has doubts on carriers that may spill into the film in r²SCAN+rVV10.", "HSE06's edges on r²SCAN+rVV10's line-up": 1.14}, {"member": "Al₀.₇₅Sc₀.₂₅N", "note": "Its cell has 36 Å², with an electrode strained by up to 4%. It has doubts on a distorted electrode.", "HSE06's edges on r²SCAN+rVV10's line-up": 1.78}, {"member": "Al₀.₇₅Y₀.₂₅N", "note": "Its cell has 37 Å², with an electrode strained by up to 8%. It has doubts on a distorted electrode.", "HSE06's edges on r²SCAN+rVV10's line-up": 1.13}, {"member": "Al₀.₈₆B₀.₁₄N", "note": "Its cell has 56 Å², with an electrode strained by up to 2%. The film is reconstructed at the face that the polarisation points towards, which can move a barrier by several tenths of an eV. ", "HSE06's edges on r²SCAN+rVV10's line-up": 2.3}, {"member": "Al₀.₈₆Sc₀.₁₄N", "note": "Its cell has 61 Å², with an electrode strained by up to 2%. It has doubts on a distorted electrode.", "HSE06's edges on r²SCAN+rVV10's line-up": 2.11}, {"member": "GaN", "note": "Its cell has 9 Å², with an electrode strained by up to 3%. The film is reconstructed at the face that the polarisation points towards, which can move a barrier by several tenths of an eV. It has doubts on carriers that may spill into the film in r²SCAN+rVV10. ", "HSE06's edges on r²SCAN+rVV10's line-up": 0.91}, {"member": "Ga₀.₆₇Sc₀.₃₃N", "note": "Its cell has 28 Å², with an electrode strained by up to 7%. The film is reconstructed at the face that the polarisation points towards, which can move a barrier by several tenths of an eV. It has doubts on the k-mesh. ", "HSE06's edges on r²SCAN+rVV10's line-up": 2.12}, {"member": "ZnO", "note": "Its cell has 9 Å², with an electrode strained by up to 4%. The film is reconstructed at the face that the polarisation points towards, which can move a barrier by several tenths of an eV. It has doubts on the k-mesh and carriers that may spill into the film in r²SCAN+rVV10. ", "HSE06's edges on r²SCAN+rVV10's line-up": 0.3}, {"member": "Zn₀.₆₇Mg₀.₃₃O", "note": "Its cell has 27 Å², with an electrode strained by up to 4%. It has doubts on carriers that may spill into the film in r²SCAN+rVV10. ", "HSE06's edges on r²SCAN+rVV10's line-up": 0.45}]}, {"quantity": "the electron barrier at the top electrode, with the polarisation pointing away from it, in eV", "methods_and_checks": ["Each is a shorted, periodic stack at 0 K, relaxed in r²SCAN+rVV10 in VASP from one domain, with interfaces that the learned potential PET-MAD proposed. The other methods are single points on that structure. The electrodes are strained onto the film, by amounts and in cells that can differ between members. An alloy is one ordered arrangement. A stack with an electrode of pure Fe, Co or Ni has collinear spin, and any other has no spin, even if it's magnetic. A barrier is the distance from the Fermi level to the film's band edge, extrapolated to its outermost cations along the straight line of the electrostatic potential at its middle's atoms, whose slope is the field. In a polar (001) fluorite that line is fitted with a tail from each face, which falls to 31% a plane, so its field is the one that the middle would have without the faces' distortions. These ideal interfaces miss our marks against measured ones, which are rough, oxidised and full of defects. Our 52 barriers with HSE06's edges are a mean of 0.6 eV (28%) off, counting three that we couldn't calculate as wholly wrong, and their changes between electrodes 0.47 eV (94%), with 71% of signs right. In GaN the Fermi level always came out too near the valence band, by up to 1.2 eV. In our own tests, HSE06 in the whole stack differed from its edges alone by a mean of 0.15 eV, and by up to 0.7 (25%). An electrode twice as thick moved two stacks' barriers by up to 0.07 eV (3%), and Quantum ESPRESSO matched VASP's PBEsol barriers to a mean of 0.01 eV (under 1%). Faces of nearly the same energy can have very different barriers, and the search can miss a lower one. Between HfO₂, Hf₀.₅Zr₀.₅O₂ and ZrO₂ on one electrode, beyond the usual shift between those films, 30% of the barriers differed by over 0.25 eV (14% of their mean), and the worst by 2.5 eV, which can reverse the change on switching. So such a difference may come from the face that was found, and not from the film or electrode."], "members": [{"member": "Al₀.₆₇Sc₀.₃₃N", "note": "Its cell has 28 Å², with an electrode strained by up to 5%. It has doubts on carriers that may spill into the film in r²SCAN+rVV10.", "r²SCAN+rVV10": 0.8, "PBEsol": 0.61, "LDA": 0.59, "RPBE": 0.69, "TASK": 1.07}, {"member": "Al₀.₇₅Sc₀.₂₅N", "note": "Its cell has 36 Å², with an electrode strained by up to 4%. It has doubts on a distorted electrode.", "r²SCAN+rVV10": 1.45, "PBEsol": 1.22, "LDA": 1.17, "RPBE": 1.31, "TASK": 1.72}, {"member": "Al₀.₇₅Y₀.₂₅N", "note": "Its cell has 37 Å², with an electrode strained by up to 8%. It has doubts on a distorted electrode.", "r²SCAN+rVV10": 1.03, "PBEsol": 0.74, "LDA": 0.8, "RPBE": 0.81, "TASK": 1.71}, {"member": "Al₀.₈₆B₀.₁₄N", "note": "Its cell has 56 Å², with an electrode strained by up to 2%. The film is reconstructed at the face that the polarisation points towards, which can move a barrier by several tenths of an eV. ", "r²SCAN+rVV10": 2.18, "PBEsol": 1.81, "LDA": 1.91, "RPBE": 1.85, "TASK": 2.85}, {"member": "Al₀.₈₆Sc₀.₁₄N", "note": "Its cell has 61 Å², with an electrode strained by up to 2%. It has doubts on a distorted electrode.", "r²SCAN+rVV10": 1.78, "PBEsol": 1.51, "LDA": 1.46, "RPBE": 1.59, "TASK": 2.11}, {"member": "GaN", "note": "Its cell has 9 Å², with an electrode strained by up to 3%. The film is reconstructed at the face that the polarisation points towards, which can move a barrier by several tenths of an eV. It has doubts on carriers that may spill into the film in r²SCAN+rVV10. ", "r²SCAN+rVV10": 0.54, "PBEsol": 0.36, "LDA": 0.4, "RPBE": 0.39}, {"member": "Ga₀.₆₇Sc₀.₃₃N", "note": "Its cell has 28 Å², with an electrode strained by up to 7%. The film is reconstructed at the face that the polarisation points towards, which can move a barrier by several tenths of an eV. It has doubts on the k-mesh. ", "r²SCAN+rVV10": 1.79, "PBEsol": 1.52, "LDA": 1.58, "RPBE": 1.62}, {"member": "ZnO", "note": "Its cell has 9 Å², with an electrode strained by up to 4%. The film is reconstructed at the face that the polarisation points towards, which can move a barrier by several tenths of an eV. It has doubts on the k-mesh and carriers that may spill into the film in r²SCAN+rVV10. ", "r²SCAN+rVV10": -0.15, "PBEsol": -0.48, "LDA": -0.47, "RPBE": -0.32}, {"member": "Zn₀.₆₇Mg₀.₃₃O", "note": "Its cell has 27 Å², with an electrode strained by up to 4%. It has doubts on carriers that may spill into the film in r²SCAN+rVV10. ", "r²SCAN+rVV10": 0.06, "PBEsol": -0.22, "LDA": -0.22, "RPBE": -0.08}], "agreement": {"margin": 0.05, "all methods": {"on_each_member's_sign": {"agree": 8, "disagree": 1}, "on_each_pair's_order": {"agree": 34, "disagree": 0, "too_close_to_tell": 2}}, "PBEsol against r²SCAN+rVV10": {"on_each_member's_sign": {"agree": 8, "disagree": 1}, "on_each_pair's_order": {"agree": 35, "disagree": 0, "too_close_to_tell": 1}, "mean_difference": -0.268, "mean_absolute_difference_as_percent_of_the_mean_size": 24.6, "mean_absolute_difference_in_changes_between_members_as_percent_of_their_mean_size": 7.4}, "LDA against r²SCAN+rVV10": {"on_each_member's_sign": {"agree": 8, "disagree": 1}, "on_each_pair's_order": {"agree": 35, "disagree": 0, "too_close_to_tell": 1}, "mean_difference": -0.251, "mean_absolute_difference_as_percent_of_the_mean_size": 23.1, "mean_absolute_difference_in_changes_between_members_as_percent_of_their_mean_size": 7.0}, "RPBE against r²SCAN+rVV10": {"on_each_member's_sign": {"agree": 8, "disagree": 1}, "on_each_pair's_order": {"agree": 35, "disagree": 0, "too_close_to_tell": 1}, "mean_difference": -0.18, "mean_absolute_difference_as_percent_of_the_mean_size": 16.6, "mean_absolute_difference_in_changes_between_members_as_percent_of_their_mean_size": 7.0}, "TASK against r²SCAN+rVV10": {"on_each_member's_sign": {"agree": 5, "disagree": 0}, "on_each_pair's_order": {"agree": 9, "disagree": 0, "too_close_to_tell": 1}, "mean_difference": 0.444, "mean_absolute_difference_as_percent_of_the_mean_size": 30.7, "mean_absolute_difference_in_changes_between_members_as_percent_of_their_mean_size": 34.8}}}, {"quantity": "the upward polarisation in the film's middle, as a share of the bulk's at the same strain, after relaxing from the upward state", "methods_and_checks": ["Each is a shorted, periodic stack at 0 K, relaxed in r²SCAN+rVV10 in VASP from one domain, with interfaces that the learned potential PET-MAD proposed. The other methods are single points on that structure. The electrodes are strained onto the film, by amounts and in cells that can differ between members. An alloy is one ordered arrangement. A stack with an electrode of pure Fe, Co or Ni has collinear spin, and any other has no spin, even if it's magnetic. The barriers' changes on switching also miss our mark. Eight are a mean of 0.7 eV (130%) from measured ones, which is worse than guessing no change. SrRuO₃'s screening length on BaTiO₃ is 2.1 and 3.4 times two measured ones. An electrode twice as thick moved two stacks' changes by 0.05 eV (14 and 10%). Faces of nearly the same energy can have very different barriers, and the search can miss a lower one. Between HfO₂, Hf₀.₅Zr₀.₅O₂ and ZrO₂ on one electrode, beyond the usual shift between those films, 30% of the barriers differed by over 0.25 eV (14% of their mean), and the worst by 2.5 eV, which can reverse the change on switching. So such a difference may come from the face that was found, and not from the film or electrode."], "members": [{"member": "Al₀.₆₇Sc₀.₃₃N", "note": "Its cell has 28 Å², with an electrode strained by up to 5%. It has doubts on carriers that may spill into the film in r²SCAN+rVV10.", "r²SCAN+rVV10": 0.95}, {"member": "Al₀.₇₅Sc₀.₂₅N", "note": "Its cell has 36 Å², with an electrode strained by up to 4%. It has doubts on a distorted electrode.", "r²SCAN+rVV10": 1.0}, {"member": "Al₀.₇₅Y₀.₂₅N", "note": "Its cell has 37 Å², with an electrode strained by up to 8%. It has doubts on a distorted electrode.", "r²SCAN+rVV10": 1.01}, {"member": "Al₀.₈₆B₀.₁₄N", "note": "Its cell has 56 Å², with an electrode strained by up to 2%. The film is reconstructed at the face that the polarisation points towards, which can move a barrier by several tenths of an eV. ", "r²SCAN+rVV10": 1.01}, {"member": "Al₀.₈₆Sc₀.₁₄N", "note": "Its cell has 61 Å², with an electrode strained by up to 2%. It has doubts on a distorted electrode.", "r²SCAN+rVV10": 1.0}, {"member": "GaN", "note": "Its cell has 9 Å², with an electrode strained by up to 3%. The film is reconstructed at the face that the polarisation points towards, which can move a barrier by several tenths of an eV. It has doubts on carriers that may spill into the film in r²SCAN+rVV10. ", "r²SCAN+rVV10": 0.99}, {"member": "Ga₀.₆₇Sc₀.₃₃N", "note": "Its cell has 28 Å², with an electrode strained by up to 7%. The film is reconstructed at the face that the polarisation points towards, which can move a barrier by several tenths of an eV. It has doubts on the k-mesh. ", "r²SCAN+rVV10": 0.98}, {"member": "ZnO", "note": "Its cell has 9 Å², with an electrode strained by up to 4%. The film is reconstructed at the face that the polarisation points towards, which can move a barrier by several tenths of an eV. It has doubts on the k-mesh and carriers that may spill into the film in r²SCAN+rVV10. ", "r²SCAN+rVV10": 1.0}, {"member": "Zn₀.₆₇Mg₀.₃₃O", "note": "Its cell has 27 Å², with an electrode strained by up to 4%. It has doubts on carriers that may spill into the film in r²SCAN+rVV10. ", "r²SCAN+rVV10": 0.98}]}, {"quantity": "the top electrode's electron barrier with the polarisation pointing away from it, less that with it pointing towards it, in eV", "methods_and_checks": ["Each is a shorted, periodic stack at 0 K, relaxed in r²SCAN+rVV10 in VASP from one domain, with interfaces that the learned potential PET-MAD proposed. The other methods are single points on that structure. The electrodes are strained onto the film, by amounts and in cells that can differ between members. An alloy is one ordered arrangement. A stack with an electrode of pure Fe, Co or Ni has collinear spin, and any other has no spin, even if it's magnetic. A barrier is the distance from the Fermi level to the film's band edge, extrapolated to its outermost cations along the straight line of the electrostatic potential at its middle's atoms, whose slope is the field. In a polar (001) fluorite that line is fitted with a tail from each face, which falls to 31% a plane, so its field is the one that the middle would have without the faces' distortions. A cubic electrode on a perovskite starts from one registry in both polarities, and otherwise each polarity has its own lowest interfaces. A change in their bonding can outweigh the imperfect screening, and reverse the sign. The barriers' changes on switching also miss our mark. Eight are a mean of 0.7 eV (130%) from measured ones, which is worse than guessing no change. SrRuO₃'s screening length on BaTiO₃ is 2.1 and 3.4 times two measured ones. An electrode twice as thick moved two stacks' changes by 0.05 eV (14 and 10%). Faces of nearly the same energy can have very different barriers, and the search can miss a lower one. Between HfO₂, Hf₀.₅Zr₀.₅O₂ and ZrO₂ on one electrode, beyond the usual shift between those films, 30% of the barriers differed by over 0.25 eV (14% of their mean), and the worst by 2.5 eV, which can reverse the change on switching. So such a difference may come from the face that was found, and not from the film or electrode."]}, {"quantity": "the top electrode's effective screening length, in Å", "methods_and_checks": ["Each is a shorted, periodic stack at 0 K, relaxed in r²SCAN+rVV10 in VASP from one domain, with interfaces that the learned potential PET-MAD proposed. The other methods are single points on that structure. The electrodes are strained onto the film, by amounts and in cells that can differ between members. An alloy is one ordered arrangement. A stack with an electrode of pure Fe, Co or Ni has collinear spin, and any other has no spin, even if it's magnetic. A barrier is the distance from the Fermi level to the film's band edge, extrapolated to its outermost cations along the straight line of the electrostatic potential at its middle's atoms, whose slope is the field. In a polar (001) fluorite that line is fitted with a tail from each face, which falls to 31% a plane, so its field is the one that the middle would have without the faces' distortions. The effective screening length is ε₀ times the barrier's change on switching, over the displacement field's. A cubic electrode on a perovskite starts from one registry in both polarities, and otherwise each polarity has its own lowest interfaces. A change in their bonding can outweigh the imperfect screening, and reverse the sign. The barriers' changes on switching also miss our mark. Eight are a mean of 0.7 eV (130%) from measured ones, which is worse than guessing no change. SrRuO₃'s screening length on BaTiO₃ is 2.1 and 3.4 times two measured ones. An electrode twice as thick moved two stacks' changes by 0.05 eV (14 and 10%). Faces of nearly the same energy can have very different barriers, and the search can miss a lower one. Between HfO₂, Hf₀.₅Zr₀.₅O₂ and ZrO₂ on one electrode, beyond the usual shift between those films, 30% of the barriers differed by over 0.25 eV (14% of their mean), and the worst by 2.5 eV, which can reverse the change on switching. So such a difference may come from the face that was found, and not from the film or electrode."]}, {"quantity": "the field along the polarisation, in MV/cm", "methods_and_checks": ["Each is a shorted, periodic stack at 0 K, relaxed in r²SCAN+rVV10 in VASP from one domain, with interfaces that the learned potential PET-MAD proposed. The other methods are single points on that structure. The electrodes are strained onto the film, by amounts and in cells that can differ between members. An alloy is one ordered arrangement. A stack with an electrode of pure Fe, Co or Ni has collinear spin, and any other has no spin, even if it's magnetic. A barrier is the distance from the Fermi level to the film's band edge, extrapolated to its outermost cations along the straight line of the electrostatic potential at its middle's atoms, whose slope is the field. In a polar (001) fluorite that line is fitted with a tail from each face, which falls to 31% a plane, so its field is the one that the middle would have without the faces' distortions. A cubic electrode on a perovskite starts from one registry in both polarities, and otherwise each polarity has its own lowest interfaces. A change in their bonding can outweigh the imperfect screening, and reverse the sign. The barriers' changes on switching also miss our mark. Eight are a mean of 0.7 eV (130%) from measured ones, which is worse than guessing no change. SrRuO₃'s screening length on BaTiO₃ is 2.1 and 3.4 times two measured ones. An electrode twice as thick moved two stacks' changes by 0.05 eV (14 and 10%). Faces of nearly the same energy can have very different barriers, and the search can miss a lower one. Between HfO₂, Hf₀.₅Zr₀.₅O₂ and ZrO₂ on one electrode, beyond the usual shift between those films, 30% of the barriers differed by over 0.25 eV (14% of their mean), and the worst by 2.5 eV, which can reverse the change on switching. So such a difference may come from the face that was found, and not from the film or electrode."]}, {"quantity": "the electron barrier with the polarisation pointing away from the electrode, where HSE06 was also run in the whole stack, in eV", "methods_and_checks": ["Each is a shorted, periodic stack at 0 K, relaxed in r²SCAN+rVV10 in VASP from one domain, with interfaces that the learned potential PET-MAD proposed. The other methods are single points on that structure. The electrodes are strained onto the film, by amounts and in cells that can differ between members. An alloy is one ordered arrangement. A stack with an electrode of pure Fe, Co or Ni has collinear spin, and any other has no spin, even if it's magnetic. A barrier is the distance from the Fermi level to the film's band edge, extrapolated to its outermost cations along the straight line of the electrostatic potential at its middle's atoms, whose slope is the field. In a polar (001) fluorite that line is fitted with a tail from each face, which falls to 31% a plane, so its field is the one that the middle would have without the faces' distortions. The values with HSE06's edges are r²SCAN+rVV10's, moved by HSE06's shift of the edge in the film's bulk, so for one bulk their changes are r²SCAN+rVV10's own. These ideal interfaces miss our marks against measured ones, which are rough, oxidised and full of defects. Our 52 barriers with HSE06's edges are a mean of 0.6 eV (28%) off, counting three that we couldn't calculate as wholly wrong, and their changes between electrodes 0.47 eV (94%), with 71% of signs right. In GaN the Fermi level always came out too near the valence band, by up to 1.2 eV. In our own tests, HSE06 in the whole stack differed from its edges alone by a mean of 0.15 eV, and by up to 0.7 (25%). An electrode twice as thick moved two stacks' barriers by up to 0.07 eV (3%), and Quantum ESPRESSO matched VASP's PBEsol barriers to a mean of 0.01 eV (under 1%). Faces of nearly the same energy can have very different barriers, and the search can miss a lower one. Between HfO₂, Hf₀.₅Zr₀.₅O₂ and ZrO₂ on one electrode, beyond the usual shift between those films, 30% of the barriers differed by over 0.25 eV (14% of their mean), and the worst by 2.5 eV, which can reverse the change on switching. So such a difference may come from the face that was found, and not from the film or electrode."], "members": [{"member": "Al₀.₆₇Sc₀.₃₃N", "note": "Its cell has 28 Å², with an electrode strained by up to 5%. It has doubts on carriers that may spill into the film in r²SCAN+rVV10.", "HSE06's edges on r²SCAN+rVV10's line-up": 1.14, "HSE06 in the whole stack": 1.23}, {"member": "GaN", "note": "Its cell has 9 Å², with an electrode strained by up to 3%. The film is reconstructed at the face that the polarisation points towards, which can move a barrier by several tenths of an eV. It has doubts on the k-mesh and carriers that may spill into the film in r²SCAN+rVV10. ", "HSE06's edges on r²SCAN+rVV10's line-up": 0.91, "HSE06 in the whole stack": 0.87}], "agreement": {"margin": 0.05, "HSE06 in the whole stack against HSE06's edges on r²SCAN+rVV10's line-up": {"on_each_member's_sign": {"agree": 2, "disagree": 0}, "on_each_pair's_order": {"agree": 1, "disagree": 0}, "mean_difference": 0.025, "mean_absolute_difference_as_percent_of_the_mean_size": 6.3, "mean_absolute_difference_in_changes_between_members_as_percent_of_their_mean_size": 56.5}}}, {"quantity": "the electron barrier with the polarisation pointing towards the electrode, where HSE06 was also run in the whole stack, in eV", "methods_and_checks": ["Each is a shorted, periodic stack at 0 K, relaxed in r²SCAN+rVV10 in VASP from one domain, with interfaces that the learned potential PET-MAD proposed. The other methods are single points on that structure. The electrodes are strained onto the film, by amounts and in cells that can differ between members. An alloy is one ordered arrangement. A stack with an electrode of pure Fe, Co or Ni has collinear spin, and any other has no spin, even if it's magnetic. A barrier is the distance from the Fermi level to the film's band edge, extrapolated to its outermost cations along the straight line of the electrostatic potential at its middle's atoms, whose slope is the field. In a polar (001) fluorite that line is fitted with a tail from each face, which falls to 31% a plane, so its field is the one that the middle would have without the faces' distortions. The values with HSE06's edges are r²SCAN+rVV10's, moved by HSE06's shift of the edge in the film's bulk, so for one bulk their changes are r²SCAN+rVV10's own. These ideal interfaces miss our marks against measured ones, which are rough, oxidised and full of defects. Our 52 barriers with HSE06's edges are a mean of 0.6 eV (28%) off, counting three that we couldn't calculate as wholly wrong, and their changes between electrodes 0.47 eV (94%), with 71% of signs right. In GaN the Fermi level always came out too near the valence band, by up to 1.2 eV. In our own tests, HSE06 in the whole stack differed from its edges alone by a mean of 0.15 eV, and by up to 0.7 (25%). An electrode twice as thick moved two stacks' barriers by up to 0.07 eV (3%), and Quantum ESPRESSO matched VASP's PBEsol barriers to a mean of 0.01 eV (under 1%). Faces of nearly the same energy can have very different barriers, and the search can miss a lower one. Between HfO₂, Hf₀.₅Zr₀.₅O₂ and ZrO₂ on one electrode, beyond the usual shift between those films, 30% of the barriers differed by over 0.25 eV (14% of their mean), and the worst by 2.5 eV, which can reverse the change on switching. So such a difference may come from the face that was found, and not from the film or electrode."]}]}